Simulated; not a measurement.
{"formula": "PbSO3", "space_group": "Pnma", "property": "electronic permittivity and Born charges", "method": {"name": "HSE06 perturbation theory, with the ions held, on the structure from r²SCAN", "program": "dft", "known_error": "In our tests of HSE06 on 19 crystals without moments, the electronic permittivity was typically 2% from the measured one, and at worst 35% too low."}, "notes": ["The indices and the reflectance, at normal incidence, hold well below the gap and above the vibrations, and the polarisability is by Clausius and Mossotti's relation. A single permittivity is a mean over directions, and the single index and the reflectance follow from the mean electronic permittivity. The principal indices are listed lowest first, and the birefringence is their spread.", "Tensors have x along a and y in the plane of a and b, and a Born tensor is that of the atom at its site's listed position, with a row for each direction of the field. An element's sites are numbered in the structure's order.", "The structure's stability wasn't tested in HSE06.", "The values leave out spin–orbit coupling.", "The remaining notes are on the crystal's structure and ground state.", "The gap in r²SCAN is typically 20 to 30% too narrow, by our tests.", "With spin–orbit coupling a gap in r²SCAN is usually too narrow, so it needn't be nearer the real one than the gap without."], "structure": {"cell": {"a": 7.925, "b": 5.499, "c": 6.81}, "sites": [["Pb", "4c", 0.1863, 0.25, 0.1377], ["S", "4c", 0.0342, 0.25, 0.6484], ["O", "4c", 0.1889, 0.25, 0.5155], ["O", "8d", 0.0611, 0.0296, 0.7845]], "relaxed_in": "r²SCAN", "starting_structure": "a calculated one from the Materials Project"}, "values": {"electronic_permittivity": 3.95, "refractive_index": 1.99, "principal_refractive_indices": [1.977, 1.985, 2.0], "birefringence": 0.022, "reflectance_below_the_gap": 0.109, "electronic_polarisability_Å3_per_formula_unit": 8.78, "electronic_permittivity_tensor": [[3.91, 0, 0], [0, 3.94, 0], [0, 0, 4.0]], "born_charges_e": [{"site": "Pb", "mean": 3.52, "tensor": [[3.68, 0, -0.22], [0, 3.35, 0], [-0.26, 0, 3.53]]}, {"site": "S", "mean": 2.63, "tensor": [[1.49, 0, -0.67], [0, 3.58, 0], [-0.75, 0, 2.82]]}, {"site": "O1", "mean": -1.93, "tensor": [[-1.89, 0, 0.68], [0, -1.52, 0], [1.07, 0, -2.39]]}, {"site": "O2", "mean": -2.11, "tensor": [[-1.64, -0.23, 0.16], [0.18, -2.71, 0.81], [-0.09, 0.63, -1.98]]}]}, "measured": ["Measured on PbSO3 (P21/m): refractive index 2.052 (at 589 nm, immersion liquids)."], "ground_state": {"method": "r²SCAN", "program": "dft", "energy_above_hull_meV_per_atom": 98, "magnetic_order": "none"}, "run_times": {"this_property": ["HSE06 single point (20 atoms, 12 k-points): 8 s on 16 vCPUs (Intel Xeon).", "HSE06 DFPT permittivity and Born charges with their ground state (20 atoms, 12 k-points, further k-points of its own for the field's response): 37 s on 16 vCPUs (AMD EPYC).", "Together these used 12 vCPU-minutes."]}}